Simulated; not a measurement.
{"formula": "Fe3ZnB2", "space_group": "C2/m", "property": "plasma frequency and Fermi velocity", "method": {"name": "r²SCAN", "program": "The DFT code and BoltzTraP2 26.3.1", "known_error": "In our tests on 28 metals, its plasma frequencies missed the measured ones by 13% in the median and were mostly too high, most of all in the magnets Fe and FeSn, at 1.7 and 2.6 times the measured."}, "notes": ["BoltzTraP2 interpolated the bands from 2025 irreducible k-points. The sums over the Fermi surface are at 300 K, without spin–orbit coupling. The plasma frequency is Drude's, unscreened. All electrons are taken to have one mean free path λ, which isn't calculated. Correlations that make electrons heavier are left out.", "These are the figures of the magnetic order that is given, and can change much with that order.", "The remaining notes are on the crystal's structure and ground state.", "r²SCAN puts the magnetic metals Cr, Fe and Co too low in energy beside many of their compounds, so one that has been made can seem unstable, most of all where that element is among its competing phases.", "r²SCAN can give a metal moments that are too large, or that the real one lacks, and can choose the wrong order."], "caution": "The crystal's structure or ground state is in some doubt; see the notes after the results.", "values": {"plasma_frequency_eV": 2.47, "rms_fermi_velocity_1e5_m_per_s": 2.27, "resistivity_times_mean_free_path_1e-16_ohm_m2": 20.9, "lowest_plasma_frequency_eV": 1.83, "highest_plasma_frequency_eV": 2.86, "resistivity_times_mean_free_path_along_best_axis_1e-16_ohm_m2": 15.9, "resistivity_times_mean_free_path_along_worst_axis_1e-16_ohm_m2": 31.3}, "structure": {"cell": {"a": 9.524, "b": 2.901, "c": 8.493, "beta": 99.87}, "sites": [["Fe", "4i", 0.0081, 0, 0.2867], ["Fe", "4i", 0.1412, 0, 0.0089], ["Fe", "4i", 0.2826, 0, 0.751], ["Zn", "4i", 0.3623, 0, 0.4707], ["B", "4i", 0.3501, 0, 0.1862], ["B", "4i", 0.4879, 0, 0.8926]], "relaxed_in": "r²SCAN", "starting_structure": "a calculated one, made by putting other elements into a structure from the Materials Project or the Crystallography Open Database and relaxing it with the learned potential PET-OMat"}, "ground_state": {"method": "r²SCAN", "program": "dft", "energy_above_hull_meV_per_atom": 42, "magnetic_order": "antiferromagnetic", "kind_of_order_is_decided_in_this_method": false}, "notes_on_the_results": {"notes": ["The plasma frequency is 2.86 eV along b, 2.59 at 6° from a and 1.83 at 6° from the normal to the ab plane, with a root mean square of 2.47. On their own k-mesh, these sums have 0.43 states per eV and atom at the Fermi level.", "The resistivity times λ is 15.9 × 10⁻¹⁶ Ω m² along b, 20.5 at 6° from a and 31.3 at 6° from the normal to the ab plane, with a harmonic mean of 20.9.", "The remaining notes are on the crystal's structure and ground state.", "The magnetic order is undecided, since the lowest states are too close to rank with confidence."]}, "run_times": {"this_property": ["r²SCAN single point with band energies, 12 runs (24 atoms, 432 k-points, spin-polarised): from 43 s (bands at 104 k-points) to 1.8 min (bands at 405 k-points) on 16 vCPUs (AMD EPYC), summing to 19 min.", "BoltzTraP2, band interpolation and Boltzmann transport, 4 runs (24 atoms, 20 bands): from 5 s (104 irreducible k-points) to 25 s (2,025 irreducible k-points) on 4 vCPUs (AMD EPYC), summing to 44 s.", "Together these used 5.1 vCPU-hours."]}}